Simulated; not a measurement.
{"step": "RuO(OH)* + H* → RuO* + H2O*", "face": "Ru(10-11)", "about": "Part of a network of reactions for the thermal atomic layer deposition of Ru on itself. The slab was cut from the crystal at rev-vdW-DF2's lattice (a = 2.711, c = 4.276 Å), and is 6.5 Å thick, with its lowest 50% of atoms held. In rev-vdW-DF2 its surface energy is 10% above that of the lowest face that was tried, (0001). In rev-vdW-DF2's tests of this slab with Cl, CO and an adatom, a finer k-mesh than the energies' moved an energy of adsorption by up to 0.02 eV (1.0%), a wider cell (where the site was the same) by 0.008 eV (0.4%), and more held layers by 0.09 eV (4.8%), where the percentages are of those energies' mean size.", "method": "Plane-wave PAW DFT in our DFT code. rev-vdW-DF2 made the structures and vibrations, from starts that learned potentials proposed, and r²SCAN+rVV10, optB88-vdW and RPBE are single points on those structures. optB88-vdW is close kin to rev-vdW-DF2, so their agreement shows little, and RPBE has no dispersion, so it binds large fragments too weakly. A star marks what is adsorbed. Each fragment is alone in its cell on a clean face, where a film that grows is crowded and rough. Energies are electronic, with no zero-point energy unless they say so. The slab is Ru56, with its lowest 28 atoms held, in a cell of 0.93 nm² by 22.5 Å, with a dipole correction. Its k-mesh is 2×2 shifted for structures and 3×3 for energies, which are extrapolated from a Gaussian smearing of 0.2 eV. Each energy had a search for lower electronic states. rev-vdW-DF2's also tested for a magnet, and the other methods have spin only where it found one. Wavenumbers are with the slab held still, so by the reduced mass the stretch of a bond to one of its atoms is too low, by up to about half where that atom is much the lighter. Reactants and products are each at their lowest found, and apart, from runs that aren't among those timed here. Atoms count as bonded within 1.22 times the sum of their covalent radii plus 0.1 Å, and hollows of different stacking aren't told apart.", "search": "The learned potential PET-MAD began 36 scans and 80 guesses with the bonds half made, and refined the lowest. Another learned potential climbed from 32 copies of the lowest tops. DFT tried 3 of the lowest paths, and a lower one may exist. Moves between sites and conformers are taken to be faster than the step. One calculator jumped between all these structures, which is the likely cause of any warning on its trajectory's energy.", "known_errors": ["Against 15 barriers of small molecules on Ru, Rh, Ir and NiAl, derived from measurements (three are those of functionals that match molecular beams, one of them RPBE), the mean absolute error was 0.41 eV (46% of the mean size) in rev-vdW-DF2, 0.50 (55%) in r²SCAN+rVV10, 0.35 (39%) in optB88-vdW and 0.16 (18%) in RPBE. On average rev-vdW-DF2 put the 7 from the gas 0.56 eV (77%) too low, the 5 splittings on the surface 0.29 eV (31%) too low and the 3 recombinations 0.28 eV (22%) too high. In rev-vdW-DF2, 29 differences between them of over 0.2 eV (0.87 on average) were 58% off, and 86% had the right sign. So rev-vdW-DF2 missed our pass mark (0.2 eV and 25%, with differences under 50% off and 85% right in sign). RPBE met it. Trends between faces are barely tested. No measured case had a halogen, a precursor or a large ligand, or was on Mo or a silicide.", "In all 26 whole reactions that were checked against tabulated enthalpies (of metal halides, carbonyls and RuO₄), all four methods put the way from the gaseous precursor to the film too far uphill, by a mean 1.6 to 1.9 eV a molecule (47% to 57% of the mean size). Their spread doesn't show this error, and how it's shared among the steps is unknown.", "A random 162 steps were searched again on PET-MAD alone, about three times as hard and from another seed. In rev-vdW-DF2 its top was over 0.1 eV lower (about 14% of a typical barrier) in 24, and that much higher in 11. Only 10 of the lower ones were converged saddles that lead to the products, and those were at most 0.5 eV lower.", "As a test of the program alone, VASP made r²SCAN+rVV10 single points on the same structures for 1099 steps of smaller fragments without spin. Its barriers differed from our DFT code's by a mean 0.004 eV (0.6% of their mean size), and by at most 0.03."], "outcome": "The top is a saddle that was converged on DFT's forces, with a negative curvature along its mode. DFT relaxations from its two sides gave the structures before and after it. Those could stop at 0.05 eV/Å, so either may be a shelf and no true minimum. It's the highest point of a path of several stages, not all of which DFT followed.", "top_above_the_reactants_eV": {"rev-vdW-DF2": 1.2, "r²SCAN+rVV10": 1.36, "optB88-vdW": 1.23, "RPBE": 1.09, "range": "0.27 eV, 22% of their mean size (0.16 eV without RPBE)"}, "reaction_energy_eV": {"rev-vdW-DF2": 0.95, "r²SCAN+rVV10": 1.04, "optB88-vdW": 0.94, "RPBE": 0.74, "range": "0.30 eV, 33% of their mean size (0.10 eV without RPBE)", "signs": "agree"}, "rates": {"about": "By transition-state theory, at kT/h over the highest in free energy of the top and the two sides, with no tunnelling, diffusion or count of equivalent paths. Where two fragments meet, a constant is per site, and is to be multiplied by both coverages. The adsorbate's atoms vibrate harmonically on a rigid slab, with imaginary modes and those under 50 cm⁻¹ raised to that, which understates the entropy of what is loosely bound.", "°C": [200, 300, 400], "forward": {"rev-vdW-DF2_zero_point_change_to_the_top_eV": -0.09, "rev-vdW-DF2_prefactor_over_the_top_at_300_°C_per_s": "3.0e+13", "log10_rate_constant_per_s": {"rev-vdW-DF2": [1.6, 3.7, 5.3], "r²SCAN+rVV10": [-0.1, 2.3, 4.1], "optB88-vdW": [1.3, 3.5, 5.1], "RPBE": [2.8, 4.7, 6.1], "range": [2.9, 2.4, 2.0], "range_without_RPBE": [1.7, 1.4, 1.2]}}, "backward": {"rev-vdW-DF2_zero_point_change_to_the_top_eV": -0.2, "rev-vdW-DF2_prefactor_over_the_top_at_300_°C_per_s": "9.2e+11", "log10_rate_constant_per_s": {"rev-vdW-DF2": [11.4, 11.5, 11.6], "r²SCAN+rVV10": [10.7, 10.9, 11.1], "optB88-vdW": [11.0, 11.2, 11.3], "RPBE": [10.3, 10.6, 10.8], "range": [1.1, 0.9, 0.8], "range_without_RPBE": [0.7, 0.6, 0.5]}}}, "in_rev-vdW-DF2": {"apart": {"RuO(OH)*": "Ru to 4 Ru; O to 1 Ru; O to 2 Ru", "H*": "H to 3 Ru", "RuO*": "Ru to 4 Ru; O to 2 Ru", "H2O*": "O to 1 Ru"}, "along_the_path": {"before": {"eV_against_the_top_on_the_structures_mesh": -0.79, "parting_Ru1–O2_Å": 1.88, "forming_O2–H5_Å": 2.84, "bonded": "Ru to 4 Ru; O to 2 Ru; H to 3 Ru"}, "top": {"eV_against_the_top_on_the_structures_mesh": 0.0, "parting_Ru1–O2_Å": 2.02, "forming_O2–H5_Å": 1.38, "bonded": "Ru to 4 Ru; O to 2 Ru; H to 1 Ru"}, "after": {"eV_against_the_top_on_the_structures_mesh": -0.38, "parting_Ru1–O2_Å": 2.17, "forming_O2–H5_Å": 1.0, "bonded": "Ru to 4 Ru; O to 2 Ru"}}, "at_the_top": {"bonds_to_the_slab_Å": {"Ru1–Ru(s)": [2.5, 2.52, 2.59, 2.63], "O4–Ru(s)": [2.03, 2.04], "H5–Ru(s)": [1.92]}, "own_bonds_Å": {"Ru1–O2": 2.02, "O2–H3": 0.98, "Ru1–O4": 1.95}, "bader_charge_e": -0.65, "bader_charges_e": {"Ru1": 0.53, "O2": -1.02, "H3": 0.55, "O4": -0.86, "H5": 0.15}, "work_function_eV": {"clean": 5.2, "with_it": 4.99}, "d_band_centre_of_the_bonded_atoms_when_clean_eV": -1.38, "largest_move_of_a_slab_atom_Å": 0.13, "wavenumbers_cm-1": "1166i 87 104 158 190 198 330 385 408 510 559 644 693 909 3572", "structure_Å": "Ru1 0.00 0.00 1.59; O2 1.71 0.39 2.58; H3 2.20 -0.43 2.83; O4 -1.95 -0.05 1.60; H5 2.33 0.86 1.44; Ru(s) 0.98 1.36 -0.27; Ru(s) 1.00 -1.42 -0.24; Ru(s) -1.66 -1.42 0.13; Ru(s) -1.66 1.34 0.13; Ru(s) 3.25 -0.02 0.01"}}, "run_times": ["a search for a fragment's poses with the learned potential PET-MAD (60 atoms): 389 s on 16 vCPUs (Intel Xeon).", "a search for a step's saddles with the learned potential PET-MAD (61 atoms): 2,019 s on 16 vCPUs (AMD EPYC).", "rev-vdW-DF2 search for a saddle and its ends in our DFT code, with the learned potential PET-MAD choosing the steps (61 atoms): 1,478 s on 16 vCPUs (Intel Xeon).", "rev-vdW-DF2 relaxation of a slab in our DFT code (56 atoms): 27 s on 16 vCPUs (AMD EPYC).", "rev-vdW-DF2 single point on a slab in our DFT code, with a search for lower electronic states, 3 runs (56 to 61 atoms): 19 to 242 s each on 16 vCPUs (AMD EPYC).", "r²SCAN+rVV10 single point on a slab in our DFT code, with a search for lower electronic states, 2 runs (56 to 61 atoms): 134 to 570 s each on 16 vCPUs (AMD EPYC, Intel Xeon).", "optB88-vdW single point on a slab in our DFT code, with a search for lower electronic states, 2 runs (56 to 61 atoms): 45 to 64 s each on 16 vCPUs (AMD EPYC).", "RPBE single point on a slab in our DFT code, with a search for lower electronic states, 2 runs (56 to 61 atoms): 65 to 83 s each on 16 vCPUs (Intel Xeon).", "searches for saddles and their ends with a learned potential, and not DFT (61 atoms): 16 s on one shared H100.", "rev-vdW-DF2 force constants of an adsorbate by finite differences in our DFT code (61 atoms): 371 s on 16 vCPUs (AMD EPYC)."]}